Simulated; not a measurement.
{"formula": "Rh5CuAl6", "space_group": "Immm", "property": "orbital make-up of the electronic states", "method": {"name": "r²SCAN, with Löwdin's projections of the states", "program": "our DFT code", "known_error": "In our tests on 61 crystals, our DFT code and VASP agreed within 0.05 eV on a centre and 1 point on a share nine times in ten, but another choice of orbitals often changes a share by 10 to 60% of itself, and typically moves a centre by 0.1 eV, or by 0.3 for an early metal's d and 0.7 for a metal's p."}, "notes": ["Our DFT code projects the states on free atoms' orbitals, made orthogonal by Löwdin's method, and our own script averages over energy, so counts and shares are approximate.", "A shell's centre is the mean energy of the middle 80% of its filled states, over all its element's atoms, and its marks are the means around their 10% and 90% points. Its count includes its share of the bonds, so a formally empty shell has one too.", "Energies are from the Fermi level, and states are counted down to −12 eV, or −17 for Al 3p. A shell may have gaps between its marks, so its centre is a mean and needn't be a level. Weight in a distant band can pull a mark far out, and the centre too.", "Densities of states are of both spins, and are converged to about 5%, except beside narrow peaks and in dips. Those at the Fermi level are averaged over about 0.1 eV, so beside a steep edge they take in its tail.", "The rest of the states lies in shells that aren't named, such as most elements' outer s, or in no orbital, as between the atoms. Most metals' empty p shells aren't projected on, so their neighbours' counts and shares take in part of that weight."], "structure": {"cell": {"a": 4.238, "b": 5.857, "c": 12.768}, "sites": [["Rh", "2a", 0, 0, 0], ["Rh", "4i", 0, 0, 0.3319], ["Rh", "4j", 0.5, 0, 0.1639], ["Cu", "2d", 0.5, 0, 0.5], ["Al", "4h", 0, 0.2466, 0.5], ["Al", "8l", 0, 0.2513, 0.167]], "relaxed_in": "r²SCAN", "starting_structure": "a calculated one from the Alexandria database"}, "values": {"filled_shells": {"Rh 4d": {"electrons_per_atom": 8.5, "centre_eV": -3.39, "lower_mark_eV": -5.8, "upper_mark_eV": -1.7}, "Cu 3d": {"electrons_per_atom": 9.7, "centre_eV": -4.0, "lower_mark_eV": -5.2, "upper_mark_eV": -2.8}, "Al 3p": {"electrons_per_atom": 2.1, "centre_eV": -4.63, "lower_mark_eV": -8.2, "upper_mark_eV": -1.3}}, "states_at_the_fermi_level_per_eV_per_atom": 0.3, "mean_states_per_eV_per_atom_in_ranges_from_the_fermi_level": {"−1.5 to 0 eV": 0.27, "−0.3 to 0 eV": 0.33, "0 to 0.3 eV": 0.3, "0 to 1.5 eV": 0.34}, "shares_at_the_fermi_level_percent": {"Rh 4d": 52, "Al 3p": 31, "Cu 3d": 3, "the rest": 13}, "states_at_the_fermi_level_per_eV_per_atom_of_its_element": {"Rh 4d": 0.37, "Cu 3d": 0.11, "Al 3p": 0.18}}, "ground_state": {"method": "r²SCAN", "program": "our DFT code", "energy_above_hull_meV_per_atom": 35, "magnetic_order": "none"}, "notes_on_the_results": {"notes": ["Within 1.5 eV of the Fermi level the density of states, per eV and atom and averaged over about 0.1 eV, is highest (0.43) at +0.70 eV. Within 1.5 eV of the Fermi level it is lowest (0.16) at −0.85 eV."]}, "run_times": {"this_property": ["Our DFT code, r²SCAN single point with density of states (12 atoms, 9×9×9 k-mesh, 16×16×16 k-mesh for the density of states): 38 s on 16 vCPUs (AMD EPYC)."]}}